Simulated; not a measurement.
{"formula": "Ba6PtAg", "space_group": "P-31c", "property": "magnetic moments under pressure", "method": {"name": "r²SCAN, from cells of slightly less and more volume with the shape and atoms relaxed, at 0 K", "program": "dft", "known_error": "In our tests of r²SCAN on three strongly magnetic metals, the net moment's fall with pressure was within 12% of the measured one in two of them, but three times too small in YFe₂, and in 29 crystals whose d ln m/d ln V was 1 or more, another meta-GGA found no magnetic order in half, and typically differed by a factor of two in the rest."}, "notes": ["The values leave out spin–orbit coupling.", "The remaining notes are on the crystal's structure and ground state.", "r²SCAN can give a metal moments that are too large, or that the real one lacks, and can choose the wrong order."], "structure": {"cell": {"a": 8.001, "c": 15.326}, "sites": [["Ba", "12i", 0.0002, 0.3195, 0.6197], ["Pt", "2b", 0, 0, 0], ["Ag", "2c", "1/3", "2/3", 0.25]], "relaxed_in": "r²SCAN", "starting_structure": "a calculated one from the Alexandria database"}, "values": {"log_moment_slope_with_log_volume": -0.12, "hydrostatic_bulk_modulus_GPa": 12.5}, "ground_state": {"method": "r²SCAN", "program": "dft", "energy_above_hull_meV_per_atom": 14, "magnetic_order": "ferromagnetic", "kind_of_order_is_decided_in_this_method": false}, "notes_on_the_results": {"notes": ["With 2% less and more volume (steps of 0.02 in ln V), and the shape and atoms relaxed, in the same magnetic order, the pressure changes by +0.26 and −0.24 GPa, which is a bulk modulus of 12.5 GPa. Each 1% of volume changes a by 0.35% and c by 0.31%.", "The integral of the spin density's size, which is 0.29 μB per atom, changes by +0.02% when squeezed and by −0.46% when stretched, so d ln m/d ln V is −0.12. The net moment changes by +0.029 and −0.031 μB per formula unit."]}, "run_times": {"this_property": ["r²SCAN relaxation in a fixed cell, 5 runs (16 atoms, 144 k-points, spin-polarised): from 74 s (1 step) to 2.7 min (3 steps) on 16 vCPUs (AMD EPYC), summing to 9.6 min."]}}